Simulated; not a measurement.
{"step": "cyclo[CH2CH2CH2CH2CH]* → cyclo[CH2CH2CH2CHCH]* + H*", "face": "tetragonal MoSi₂(110)", "about": "Part of a network of reactions for the thermal atomic layer deposition of MoSi2 on itself. The slab was cut from the crystal at rev-vdW-DF2's lattice (a = 3.215, c = 7.867 Å), and is 6.8 Å thick, with its lowest 50% of atoms held and Mo and Si outermost. In rev-vdW-DF2 its surface energy is 8% above that of the lowest face that was tried, (112), at chemical potentials midway between those of the film's equilibria with its two neighbouring solids. In rev-vdW-DF2's tests of this slab with Cl, CO and an adatom, a finer k-mesh than the energies' moved an energy of adsorption by up to 0.005 eV (0.2%), a wider cell (where the site was the same) by 0.007 eV (0.3%), and more held layers by 0.04 eV (2.1%), where the percentages are of those energies' mean size. The film is taken to be this form of the crystal, though it may grow in another, or be amorphous.", "method": "Plane-wave PAW DFT in our DFT code. rev-vdW-DF2 made the structures and vibrations, from starts that learned potentials proposed, and r²SCAN+rVV10, optB88-vdW and RPBE are single points on those structures. optB88-vdW is close kin to rev-vdW-DF2, so their agreement shows little, and RPBE has no dispersion, so it binds large fragments too weakly. A star marks what is adsorbed. Each fragment is alone in its cell on a clean face, where a film that grows is crowded and rough. Energies are electronic, with no zero-point energy unless they say so. The slab is Mo28Si56, with its lowest 42 atoms held, in a cell of 1.25 nm² by 25 Å, with a dipole correction. Its k-mesh is 2×2 shifted for structures and 3×3 for energies, which are extrapolated from a Gaussian smearing of 0.2 eV. Each energy had a search for lower electronic states. rev-vdW-DF2's also tested for a magnet, and the other methods have spin only where it found one. Wavenumbers are with the slab held still, so by the reduced mass the stretch of a bond to one of its atoms is too low, by up to about half where that atom is much the lighter. Reactants and products are each at their lowest found, and apart, from runs that aren't among those timed here. Atoms count as bonded within 1.22 times the sum of their covalent radii plus 0.1 Å, and hollows of different stacking aren't told apart.", "search": "The learned potential PET-MAD began 18 scans and 40 guesses with the bonds half made, and refined the lowest, which it also tried at 24 other places. Another learned potential climbed from 32 copies of the lowest tops. DFT tried 4 of the lowest paths, and a lower one may exist. Moves between sites and conformers are taken to be faster than the step. One calculator jumped between all these structures, which is the likely cause of any warning on its trajectory's energy.", "known_errors": ["Against 15 barriers of small molecules on Ru, Rh, Ir and NiAl, derived from measurements (three are those of functionals that match molecular beams, one of them RPBE), the mean absolute error was 0.41 eV (46% of the mean size) in rev-vdW-DF2, 0.50 (55%) in r²SCAN+rVV10, 0.35 (39%) in optB88-vdW and 0.16 (18%) in RPBE. On average rev-vdW-DF2 put the 7 from the gas 0.56 eV (77%) too low, the 5 splittings on the surface 0.29 eV (31%) too low and the 3 recombinations 0.28 eV (22%) too high. In rev-vdW-DF2, 29 differences between them of over 0.2 eV (0.87 on average) were 58% off, and 86% had the right sign. So rev-vdW-DF2 missed our pass mark (0.2 eV and 25%, with differences under 50% off and 85% right in sign). RPBE met it. Trends between faces are barely tested. No measured case had a halogen, a precursor or a large ligand, or was on Mo or a silicide.", "A random 162 steps were searched again on PET-MAD alone, about three times as hard and from another seed. In rev-vdW-DF2 its top was over 0.1 eV lower (about 14% of a typical barrier) in 24, and that much higher in 11. Only 10 of the lower ones were converged saddles that lead to the products, and those were at most 0.5 eV lower.", "As a test of the program alone, VASP made r²SCAN+rVV10 single points on the same structures for 1099 steps of smaller fragments without spin. Its barriers differed from our DFT code's by a mean 0.004 eV (0.6% of their mean size), and by at most 0.03."], "outcome": "On the lowest proposed path DFT couldn't converge this step's saddle, so the barrier is only an estimate, which may be too high or too low. The top is no stationary point: DFT relaxed it with its reacting coordinates held where PET-MAD's path was highest, and with springs on any other bond within the adsorbate that was about to part. ", "reaction_energy_eV": {"rev-vdW-DF2": -0.02, "r²SCAN+rVV10": -0.04, "optB88-vdW": 0.08, "RPBE": 0.33, "range": "0.37 eV, 315% of their mean size (0.12 eV without RPBE)", "signs": "differ"}, "in_rev-vdW-DF2": {"apart": {"cyclo[CH2CH2CH2CH2CH]*": "C to 1 Si", "cyclo[CH2CH2CH2CHCH]*": "C to 1 Mo and 1 Si; H to 1 Mo (×2); C to 1 Si", "H*": "H to 1 Mo"}, "at_the_top": {"bonds_to_the_slab_Å": {"C1–Mo(s)": [2.54], "C12–Mo(s)": [2.46], "H13–Mo(s)": [1.78], "H13–Si(s)": [1.79]}, "own_bonds_Å": {"C1–C3": 1.52, "C3–C6": 1.54, "C6–C9": 1.54, "C1–C12": 1.42, "C9–C12": 1.52}, "bader_charge_e": -0.52, "bader_charges_e": {"C1": -0.17, "C3": 0.03, "C6": 0.03, "C9": 0.04, "C12": -0.13}, "work_function_eV": {"clean": 4.45, "with_it": 3.98}, "d_band_centre_of_the_bonded_atoms_when_clean_eV": -0.11, "largest_move_of_a_slab_atom_Å": 0.17, "wavenumbers_cm-1": "198i 50 74 111 162 216 272 422 468 585 651 714 808 831 881 891 914 935 988 1014 1037 1087 1107 1161 1195 1252 1259 1270 1305 1374 1418 1427 1438 1588 2891 2910 2916 2924 2960 3003 3019 3040", "structure_Å": "C1 0.00 0.00 2.35; H2 1.00 -0.45 2.31; C3 -1.10 -0.71 3.12; H4 -1.49 -1.61 2.62; H5 -0.67 -1.05 4.08; C6 -2.16 0.38 3.36; H7 -2.89 0.37 2.54; H8 -2.72 0.23 4.30; C9 -1.36 1.70 3.35; H10 -1.96 2.56 3.01; H11 -1.00 1.94 4.36; C12 -0.15 1.40 2.48; H13 -0.71 2.39 1.17; H14 0.73 2.04 2.57; Mo(s) -0.38 1.03 0.06; Si(s) -1.22 3.62 -0.02"}}, "run_times": ["a search for a fragment's poses with the learned potential PET-MAD (98 atoms): 672 s on 16 vCPUs (AMD EPYC).", "a search for a step's saddles with the learned potential PET-MAD (98 atoms): 1,391 s on 16 vCPUs (AMD EPYC).", "rev-vdW-DF2 search for a saddle and its ends in our DFT code, with the learned potential PET-MAD choosing the steps, 2 runs (98 atoms): 194 to 4,718 s each on 16 vCPUs (AMD EPYC, Intel Xeon).", "rev-vdW-DF2 relaxation of a slab in our DFT code (84 atoms): 23 s on 16 vCPUs (AMD EPYC).", "rev-vdW-DF2 single point on a slab in our DFT code, with a search for lower electronic states, 3 runs (84 to 98 atoms): 23 to 395 s each on 16 vCPUs (AMD EPYC, Intel Xeon).", "r²SCAN+rVV10 single point on a slab in our DFT code, with a search for lower electronic states, 2 runs (84 to 98 atoms): 89 to 174 s each on 16 vCPUs (AMD EPYC).", "optB88-vdW single point on a slab in our DFT code, with a search for lower electronic states, 2 runs (84 to 98 atoms): 34 to 67 s each on 16 vCPUs (AMD EPYC, Intel Xeon).", "RPBE single point on a slab in our DFT code, with a search for lower electronic states, 2 runs (84 to 98 atoms): 37 to 73 s each on 16 vCPUs (AMD EPYC, Intel Xeon).", "searches for saddles and their ends with a learned potential, and not DFT (98 atoms): 21 s on one shared H100.", "rev-vdW-DF2 force constants of an adsorbate by finite differences in our DFT code, 3 runs (98 atoms): 378 to 933 s each on 16 vCPUs (AMD EPYC, Intel Xeon)."]}